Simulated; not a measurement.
{"formula": "BaSO4", "space_group": "Pnma", "property": "the electronic and static permittivities, Born charges and optical vibrations at Γ", "method": {"name": "the dielectric response, starting from the crystal as relaxed in HSEsol", "program": "our DFT code", "run_in": "HSEsol", "as_run": ["Our DFT code calculated the response to a field and the vibrations at Γ by perturbation theory in HSEsol, for the relaxed crystal. The force constants come from a coarser k-mesh than usual, and are corrected by the change that r²SCAN shows between the two."], "by_quantity": ["birefringence: HSEsol, of the electrons alone, at long wavelengths; in size", "refractive index: HSEsol, of the electrons alone, at long wavelengths"], "in_general": "Perturbation theory gives the electronic permittivity and, except in most magnets, the Born charges. Where it can't take the ground state's functional, another stands in. Harmonic vibrations give the ions' part. Against measurements, r²SCAN's electronic permittivity was typically 5% off (HSE06's 2%), at worst 31% high or 66% low, and the top frequency 3%. Across 120 crystals, r²SCAN's static permittivity was typically 4% off below 20, and 21% above. Our DFT code gives the electrons' response and force constants. A repeat uses VASP. Our own scripts take slopes where runs give only forces or Berry phases, impose symmetry and sum rules, find the modes, and apply Gonze and Lee's formulas."}, "notes": ["Our DFT code calculated the response to a field and the vibrations at Γ by perturbation theory in HSEsol, for the relaxed crystal. The force constants come from a coarser k-mesh than usual, and are corrected by the change that r²SCAN shows between the two."], "structure": {"cell": {"a": 8.807, "b": 5.411, "c": 7.105}, "sites": [["Ba", "4c", 0.1848, 0.25, 0.1564], ["S", "4c", 0.0631, 0.25, 0.6897], ["O", "4c", 0.1846, 0.25, 0.5483], ["O", "4c", 0.4123, 0.25, 0.8946], ["O", "8d", 0.0806, 0.029, 0.8106]], "relaxed_in": "HSEsol", "starting_structure": "a measured one from the Crystallography Open Database"}, "values": {"electronic_permittivity": 2.71, "static_permittivity": 12.3, "refractive_index": 1.646, "birefringence": 0.014, "lowest_optical_vibration_at_Γ_in_cm⁻¹": 43, "highest_vibration_at_Γ_without_the_longitudinal_shift_in_cm⁻¹": 1269, "highest_vibration_at_Γ_with_the_longitudinal_shift_in_cm⁻¹": 1283}, "notes_on_the_results": {"notes": ["Electronic permittivity ε∞, with the ions held: 2.74 along a, 2.69 along b and 2.69 along c, with a mean of 2.71. Well below the gap and above the vibrations, the mean gives a refractive index of 1.646, and the birefringence is 0.014.", "Born charges in e, as means over directions: Ba +2.79, S +3.56, O1 −1.56 (principal values −2.31, −1.24 and −1.13), O2 −1.52 (principal values −2.49, −1.07 and −1.01), O3 −1.63 (principal values −2.30, −1.33 and −1.26).", "Static permittivity, with the ions free and the cell held: 8.49 along a, 19.9 along b and 8.67 along c, with a mean of 12.3. Of the 9.63 that the ions add to the mean, 5.00 comes from the vibration at 57 cm⁻¹ (kinetic energy 64% O, 25% Ba and 10% S) and 0.83 from that at 109 cm⁻¹ (54% Ba and 39% O). The polar vibrations' mean frequency, weighted by what each adds and taken over inverse squares, is 72 cm⁻¹.", "Optical vibrations at Γ, without the longitudinal shift, run from 43 to 1269 cm⁻¹, and number 69. The lowest one's kinetic energy is 77% Ba and 22% O, and the highest one's 55% O and 45% S. With the field that a long polar wave brings, the highest frequency in any direction is 1283 cm⁻¹."]}, "run_times": {"this_calculation": ["Our DFT code, HSEsol DFPT Γ-point phonons with their ground state (24 atoms, 12 k-points): 18 min on 16 vCPUs (AMD EPYC).", "Our DFT code, r²SCAN DFPT Γ-point phonons with their ground state, 2 runs (24 atoms): 1.9 min (12 k-points) and 4.8 min (36 k-points) on 16 vCPUs.", "Our DFT code, HSEsol single point (24 atoms, 12 k-points): 49 s on 16 vCPUs (AMD EPYC).", "Our DFT code, HSEsol DFPT permittivity and Born charges with their ground state (24 atoms, 12 k-points): 3.6 min on 16 vCPUs (AMD EPYC).", "Together these used 7.7 vCPU-hours."]}}